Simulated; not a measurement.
{"formula": "GeSeS", "space_group": "P2_1/c", "property": "point defect", "of": {"defect": "S vacancy"}, "method": {"name": "HSE06 supercell at one k-point, with the atoms held where r²SCAN+rVV10 left them after a search in PBEsol, and corrected for its size", "program": "VASP 6.6.1, with our DFT code for the band gap and the permittivities, and pydefect 0.10.1 for the correction", "known_error": "Seven anion vacancies' levels were 0.5 eV from measured ones on average."}, "notes": ["Charges from +2 to −2 were calculated, in a supercell of 48 atoms whose images lie 11.5 Å apart. There, at one mean-value k-point, away from Γ, VASP relaxed 14 defect structures with PBEsol, and then, with r²SCAN+rVV10, the best at each charge that the defect held. A relaxation stops, often at its first step in the second functional, once it is predicted to gain under 4 meV more in the first or 8 meV in the second, and that gain is counted. One that runs out of steps may have up to 50 meV left. The size correction (after Kumagai and Oba) uses a static permittivity of 5.7 to 8.2 by axis.", "Only the nearest neighbours are listed, so longer bonds may be left out.", "The remaining notes are on the crystal's structure and ground state.", "The gap in r²SCAN+rVV10 is typically 20 to 30% too narrow, by our tests."], "caution": "Some of these results are doubtful; see the notes after them.", "structure": {"cell": {"a": 6.207, "b": 8.434, "c": 5.989, "beta": 99.86}, "sites": [["Ge", "4e", 0.1269, 0.1388, 0.1275], ["Se", "4e", 0.2529, 0.6076, 0.5073], ["S", "4e", 0.2533, 0.1385, 0.4985]], "relaxed_in": "r²SCAN+rVV10", "starting_structure": "a calculated one, made by putting other elements into a structure from the Materials Project or the Crystallography Open Database and relaxing it with the learned potential PET-OMat"}, "values": {"host_band_gap_eV": 2.61, "stable_charges": [2, 0, -1, -2], "transition_levels": [{"charges": "+2/0", "above_valence_band_eV": 0.39, "below_conduction_band_eV": 2.22}, {"charges": "0/-1", "above_valence_band_eV": 2.2, "below_conduction_band_eV": 0.42}, {"charges": "-1/-2", "above_valence_band_eV": 2.3, "below_conduction_band_eV": 0.31}]}, "ground_state": {"method": "r²SCAN+rVV10", "program": "our DFT code", "energy_above_hull_meV_per_atom": 7, "magnetic_order": "none"}, "notes_on_the_results": {"notes": ["VASP then ran HSE06 on five of the defect's structures and on the perfect cell, with the atoms held. Those are the states that were stable in r²SCAN or might become so, and the hybrid hasn't tested any other charge. The valence-band top is the perfect cell's highest level, moved by r²SCAN's step from its k-point to the true top, and the gap of 2.6 eV is HSE06's by our DFT code.", "As the Fermi level rises through the gap, the defect's charge goes from +2 to 0, then −1, then −2. (+2/0) lies 0.39 eV above the valence-band top and 2.22 eV below the conduction-band bottom. It takes more than one electron at once (negative U), and there the charge +1 lies 1.03 eV higher. (0/−1) lies 2.20 eV above the valence-band top and 0.42 eV below the conduction-band bottom. (−1/−2) lies 2.30 eV above the valence-band top and 0.31 eV below the conduction-band bottom.", "Counting from the valence-band top, the study from r²SCAN+rVV10's energies, in the same gap, has (+2/0) at 0.30 eV; (0/−1) at 1.96 eV; (−1/−2) at 2.19 eV.", "At a charge of +2, one Ge atom nearby moves 1.5 Å away from the site, and then has 2 S at 2.18 to 2.49 Å and 2 Se at 2.35 Å, while one other Ge atom moves 0.8 Å away from the site. At a charge of 0, its 2 nearest Ge (at first 2.23 Å away) move about 0.25 Å inwards. At a charge of −1, with one unpaired electron and 67% of the atoms' spin on two Ge, one S and one Se, its 2 nearest Ge (at first 2.23 Å away) move about 0.3 Å inwards. At a charge of −2, its 2 nearest Ge (at first 2.23 Å away) move about 0.3 Å inwards.", "At a charge of 0 at least one starting structure didn't settle, or rearranged the whole cell, and is left out.", "The charge −1 is stable by only 0.05 eV, which is within this method's error, so it may not be stable at all. HSE06 often makes so wide a gap too narrow, by a few tenths of an eV or, in the widest, by over 2 eV, so levels may lie further from one edge or both than is given, and one just inside the true gap may be missed."]}, "run_times": {"this_property": ["Our DFT code, r²SCAN single point, 2 runs (12 atoms): 9 s (36 k-points) and 17 s (126 k-points) on 4 vCPUs (AMD EPYC).", "Our DFT code, r²SCAN single point with band energies, 2 runs (12 atoms, 36 k-points): 8 s (bands at 56 k-points) and 12 s (bands at 95 k-points) on 16 vCPUs (AMD EPYC).", "Our DFT code, r²SCAN single point with band energies, 3 runs (12 atoms): from 13 s (36 k-points, bands at 30 k-points) to 17 s (60 k-points, bands at 4 k-points) on 4 vCPUs (AMD EPYC), summing to 46 s.", "Our DFT code, HSE06 single point with band energies (12 atoms, 45 k-points, bands at 6 k-points): 2.6 min on 16 vCPUs (AMD EPYC).", "Our DFT code, r²SCAN DFPT Γ-point phonons, permittivity and Born charges with their ground state (12 atoms, 60 k-points, further k-points of its own for the field's response): 53 s on 16 vCPUs (AMD EPYC).", "pydefect, finite-size charge corrections, 18 runs: 2 to 3 s each on 4 vCPUs, summing to 43 s.", "Its runs, timed or not, include those on the perfect crystal, and the semilocal search for the defect's structures."]}}